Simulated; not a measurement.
{"material": "Cu₃Au(111) on SnO₂(101) (rutile structure)", "family": "metal films on oxides and halides", "design": {"metal": "Cu3Au(111)", "substrate": "SnO2(101)"}, "interface": "Cu₃Au(111) on SnO₂(101) (rutile structure)", "metal_structure": "L1₂", "model": "A clean film on a clean face, at 0 K. It is strained to a common cell with at least six of its atoms to a layer, and never to a smaller one or a multiple of that, even where the two lattices match, so it usually meets the face at many different sites. The work of adhesion is the work to part them, or twice the metal's surface energy if that is less. The contact angle follows from it by the Young–Dupré equation.", "method": "r²SCAN+rVV10 with PAW at 450 eV, in the DFT code. The learned potential PET-MAD searched for the face's reconstruction and the film's placing, and DFT relaxed the lowest that it found, with the ceramic's lower half held and the film's outer layers rigid. There is no dipole correction. Each material's crystal and surface energy, and an insulator's band edges, were calculated once beforehand, and aren't among this design's timed runs.", "check_against_measurements": {"summary": "The work of adhesion was compared with published wetting, mostly read at second hand (Harding 1970, Ogino 1973, Li 1992, Gladkikh 2015, and others). Nearly all is of liquid drops, whose works were divided by 0.78, the median ratio of the liquids' measured tensions to the calculated surface energies. On 46 pairs, changes were 0.73 J/m² off, against 0.84 for predicting none, but changes of substrate alone were no better than predicting none, and Fe, Co and Ni on silica came out about 1 J/m² too low. So the least change is supported only for a change of metal. A single contact angle, fitted to all pairs, does better, at 0.60. Pairs that reacted in the laboratory were left out, though some are allowed here, such as Ti on MgO. The angle was not scored, and the height and the barrier are unchecked. Three pairs that were found later, on Y₂O₃ and BaTiO₃, were missed by 0.4 to 0.6 J/m², and leave those figures nearly as they are. Only 16 of the listed crystals were compared, so the rest are unchecked, as are films of Sb, Bi and compounds.", "properties": {"work of adhesion": {"bar": "missed, with an error in a change of 0.73 J/m² where at most 0.45 was allowed, and 73% of signs right where 80% were needed", "least_change_taken_as_resolved": "0.8 J/m²"}}, "failed": {"a work of adhesion's change between two substrates": "an error in a change of 0.68 J/m², against a bar of 0.45 and 0.60 for predicting no change"}}, "known_limit": "The work to part is the strained film's, while the metal's surface energy is the unstrained one. The contact angle, the cap on the work of adhesion and any interface energy therefore mix the two, and may be biased where the strain changes the film's area by over 5%, as it does in this cell. The size of that bias wasn't calculated.", "warnings": ["To fit the cell, the film is strained by over 7% in one direction, far more than a thick film would hold. The work to part is that strained film's, while the metal's surface energy, which sets the contact angle and caps the work of adhesion, is the unstrained one.", "A barrier below about 1 eV may be no barrier at all, since r²SCAN's Fermi level stops near its own conduction edge, which lies up to 0.8 eV below HSE06's.", "The film is perfectly ordered, and none of its elements is let gather at a face. Its contact angle is only formal."], "work_of_adhesion_J_per_m2": 1.53, "work_to_part_J_per_m2": 1.53, "work_to_part_before_sides_relax_J_per_m2": 2.19, "work_to_part_by_PET_MAD_J_per_m2": 1.07, "given_back_as_sides_relax_J_per_m2": {"film": 0.24, "ceramic": 0.42}, "contact_angle_degrees": 93, "metal_surface_energy_J_per_m2": 1.63, "ceramic_surface_energy_mean_of_both_faces_J_per_m2": 1.94, "first_layer_above_highest_ceramic_atom_angstrom": 1.68, "first_layer_to_nearest_ceramic_atom": {"Au–O": {"least_angstrom": 2.39, "mean_angstrom": 2.72, "film_atoms": 6, "film_atoms_near_the_least": 4, "near_means_within_angstrom": 0.35}, "Au–Sn": {"least_angstrom": 2.83, "mean_angstrom": 3.1, "film_atoms": 6, "film_atoms_near_the_least": 4, "near_means_within_angstrom": 0.35}, "Cu–O": {"least_angstrom": 1.97, "mean_angstrom": 2.24, "film_atoms": 18, "film_atoms_near_the_least": 15, "near_means_within_angstrom": 0.35}, "Cu–Sn": {"least_angstrom": 2.72, "mean_angstrom": 3.03, "film_atoms": 18, "film_atoms_near_the_least": 11, "near_means_within_angstrom": 0.35}}, "in_the_top_angstrom_of_a_cell_of_the_bare_face": "2 O and 2 Sn", "area_angstrom2": 135.8, "film_principal_strains": [0.0479, -0.0969], "angle_as_laid_between_film_shortest_in_plane_bond_and_face_shortest_repeat_degrees": 0.0, "k_mesh": [5, 1, 1], "electron_barrier_with_HSE06_edges_eV": 0.06, "ceramic_HSE06_gap_on_its_mesh_eV": 2.92, "barrier_range_over_the_middle_atoms_eV": 0.37, "barrier_definition": "The bulk's HSE06 conduction edge, lined up on the electrostatic potential at the slab's middle atoms, less the slab's r²SCAN+rVV10 Fermi level. The range is the span of those atoms' line-ups. That span is between single sites of a thin, relaxed slab, and isn't the mean's error. In 173 test designs the innermost atoms alone moved the mean by at most about 0.25 eV.", "bulk_HSE06_and_r2SCAN_edges_seconds_on_16_CPUs": 33, "crystals": ["Cu₃Au is indexed in Pm-3m, with a = 3.716 Å, as DFT relaxed it. It started from the Crystallography Open Database's entry 9013496, which PET-MAD relaxed first."], "structure_relaxed_by_PET_MAD": {"cell_angstrom": [[0.0, 4.746, 0.0], [-28.613, 0.0, 0.0], [0.0, 0.0, 29.15]], "elements": ["O", "O", "O", "O", "O", "O", "O", "O", "O", "O", "Sn", "Sn", "Sn", "Sn", "Sn", "Sn", "Sn", "Sn", "Sn", "Sn", "O", "O", "O", "O", "O", "O", "O", "O", "O", "O", "O", "O", "O", "O", "O", "O", "O", "O", "O", "O", "Sn", "Sn", "Sn", "Sn", "Sn", "Sn", "Sn", "Sn", "Sn", "Sn", "O", "O", "O", "O", "O", "O", "O", "O", "O", "O", "O", "O", "O", "O", "O", "O", "O", "O", "O", "O", "Sn", "Sn", "Sn", "Sn", "Sn", "Sn", "Sn", "Sn", "Sn", "Sn", "O", "O", "O", "O", "O", "O", "O", "O", "O", "O", "O", "O", "O", "O", "O", "O", "O", "O", "O", "O", "Sn", "Sn", "Sn", "Sn", "Sn", "Sn", "Sn", "Sn", "Sn", "Sn", "O", "O", "O", "O", "O", "O", "O", "O", "O", "O", "Cu", "Cu", "Cu", "Cu", "Cu", "Cu", "Cu", "Cu", "Cu", "Cu", "Cu", "Cu", "Cu", "Cu", "Cu", "Cu", "Cu", "Cu", "Au", "Au", "Au", "Au", "Au", "Au", "Cu", "Cu", "Cu", "Cu", "Cu", "Cu", "Cu", "Cu", "Cu", "Cu", "Cu", "Cu", "Cu", "Cu", "Cu", "Cu", "Cu", "Cu", "Au", "Au", "Au", "Au", "Au", "Au", "Cu", "Cu", "Cu", "Cu", "Cu", "Cu", "Cu", "Cu", "Cu", "Cu", "Cu", "Cu", "Cu", "Cu", "Cu", "Cu", "Cu", "Cu", "Au", "Au", "Au", "Au", "Au", "Au", "Cu", "Cu", "Cu", "Cu", "Cu", "Cu", "Cu", "Cu", "Cu", "Cu", "Cu", "Cu", "Cu", "Cu", "Cu", "Cu", "Cu", "Cu", "Au", "Au", "Au", "Au", "Au", "Au"], "positions_angstrom": [[-4.739, 3.252, 5.5], [-10.462, 3.252, 5.5], [-16.184, 3.252, 5.5], [-21.907, 3.252, 5.5], [-27.63, 3.252, 5.5], [-1.878, 3.865, 5.5], [-7.601, 3.865, 5.5], [-13.323, 3.865, 5.5], [-19.046, 3.865, 5.5], [-24.768, 3.865, 5.5], [-0.64, 2.555, 6.372], [-6.362, 2.555, 6.372], [-12.085, 2.555, 6.372], [-17.807, 2.555, 6.372], [-23.53, 2.555, 6.372], [-3.501, 4.562, 6.372], [-9.223, 4.562, 6.372], [-14.946, 4.562, 6.372], [-20.668, 4.562, 6.372], [-26.391, 4.562, 6.372], [-2.35, 1.464, 7.063], [-8.072, 1.464, 7.063], [-13.795, 1.464, 7.063], [-19.517, 1.464, 7.063], [-25.24, 1.464, 7.063], [-5.211, 0.908, 7.063], [-10.933, 0.908, 7.063], [-16.656, 0.908, 7.063], [-22.378, 0.908, 7.063], [-28.101, 0.908, 7.063], [-0.832, 3.292, 8.25], [-6.555, 3.292, 8.25], [-12.278, 3.292, 8.25], [-18.0, 3.292, 8.25], [-23.723, 3.292, 8.25], [-3.694, 3.826, 8.251], [-9.416, 3.826, 8.251], [-15.139, 3.826, 8.251], [-20.861, 3.826, 8.251], [-26.584, 3.826, 8.251], [-2.504, 2.327, 8.975], [-8.227, 2.327, 8.975], [-13.949, 2.327, 8.975], [-19.672, 2.327, 8.975], [-25.395, 2.327, 8.975], [-5.366, 0.045, 8.975], [-11.088, 0.045, 8.975], [-16.811, 0.045, 8.975], [-22.533, 0.045, 8.975], [-28.256, 0.045, 8.975], [-1.295, 0.922, 9.797], [-7.017, 0.922, 9.797], [-12.74, 0.922, 9.797], [-18.462, 0.922, 9.797], [-24.185, 0.922, 9.797], [-4.156, 1.451, 9.797], [-9.879, 1.451, 9.797], [-15.601, 1.451, 9.797], [-21.324, 1.451, 9.797], [-27.046, 1.451, 9.797], [-5.467, 3.864, 10.862], [-11.209, 3.866, 10.853], [-16.908, 3.873, 10.864], [-22.625, 3.874, 10.851], [-28.355, 3.868, 10.858], [-2.596, 3.24, 10.863], [-8.333, 3.273, 10.844], [-14.049, 3.253, 10.868], [-19.754, 3.255, 10.855], [-25.497, 3.251, 10.865], [-4.3, 2.356, 11.622], [-10.009, 2.401, 11.617], [-15.728, 2.388, 11.65], [-21.43, 2.399, 11.622], [-27.19, 2.388, 11.657], [-1.424, 4.744, 11.64], [-7.159, 4.736, 11.644], [-12.903, 4.744, 11.647], [-18.613, 4.747, 11.636], [-24.333, 4.745, 11.612], [-0.224, 1.466, 12.519], [-5.993, 1.472, 12.451], [-11.672, 1.461, 12.414], [-17.426, 1.492, 12.396], [-23.118, 1.499, 12.365], [-3.114, 0.86, 12.445], [-8.811, 0.946, 12.479], [-14.535, 0.93, 12.562], [-20.277, 0.914, 12.499], [-25.97, 0.935, 12.487], [-4.382, 3.166, 13.508], [-10.179, 3.337, 13.488], [-15.886, 3.282, 13.544], [-21.566, 3.304, 13.522], [-27.295, 3.343, 13.524], [-1.526, 3.851, 13.527], [-7.318, 3.826, 13.534], [-12.992, 3.877, 13.555], [-18.695, 3.927, 13.556], [-24.326, 3.991, 13.536], [-0.352, 2.408, 14.355], [-6.127, 2.318, 14.319], [-11.847, 2.35, 14.218], [-17.614, 2.349, 14.213], [-23.269, 2.359, 14.163], [-3.262, -0.054, 14.277], [-9.003, 0.045, 14.311], [-14.708, 0.008, 14.434], [-20.432, 0.044, 14.39], [-26.091, 0.076, 14.358], [-2.093, 1.429, 15.134], [-7.758, 1.417, 15.259], [-13.306, 1.478, 15.301], [-19.271, 1.61, 15.117], [-24.96, 1.786, 15.064], [-4.992, 0.713, 15.032], [-10.547, 1.097, 15.156], [-16.47, 0.965, 15.163], [-22.125, 1.003, 15.213], [-27.69, 1.073, 15.294], [-27.22, 6.844, 17.321], [-51.103, 4.497, 17.222], [-36.442, 7.554, 16.83], [-32.028, 4.631, 17.522], [-46.108, 7.45, 17.308], [-41.31, 5.075, 16.971], [-29.842, 5.694, 16.904], [-53.718, 3.294, 16.41], [-38.939, 6.197, 17.123], [-34.168, 4.028, 16.323], [-48.148, 6.219, 17.07], [-43.513, 3.948, 16.952], [-27.22, 4.495, 16.815], [-50.779, 6.919, 16.836], [-36.469, 5.175, 17.091], [-31.869, 7.419, 16.215], [-45.968, 5.001, 16.836], [-41.338, 7.47, 17.083], [-29.478, 3.345, 17.097], [-53.356, 5.664, 17.295], [-38.818, 3.815, 16.899], [-34.04, 6.462, 17.348], [-48.611, 3.844, 16.989], [-43.765, 6.337, 17.361], [-28.407, 5.175, 18.998], [-52.199, 7.537, 18.821], [-37.944, 5.048, 19.264], [-33.038, 7.715, 19.251], [-47.414, 5.099, 19.153], [-42.685, 7.483, 19.355], [-30.615, 3.95, 19.445], [-25.997, 6.217, 19.485], [-40.359, 3.922, 19.045], [-35.645, 6.286, 19.389], [-49.864, 3.835, 19.372], [-45.17, 6.363, 19.451], [-28.407, 7.534, 19.437], [-52.257, 5.15, 19.478], [-37.9, 7.434, 19.163], [-33.293, 5.323, 19.503], [-47.548, 7.493, 19.344], [-42.634, 5.101, 19.312], [-30.842, 6.319, 19.214], [-26.027, 3.83, 19.07], [-40.288, 6.293, 19.344], [-35.496, 3.908, 19.096], [-49.848, 6.206, 19.169], [-45.018, 3.996, 19.217], [-29.89, 7.463, 21.504], [-53.734, 5.09, 21.504], [-39.427, 7.463, 21.504], [-34.658, 5.09, 21.504], [-48.965, 7.463, 21.504], [-44.196, 5.09, 21.504], [-27.505, 3.904, 21.504], [-51.349, 6.277, 21.504], [-37.043, 3.904, 21.504], [-32.274, 6.277, 21.504], [-46.58, 3.904, 21.504], [-41.812, 6.277, 21.504], [-29.89, 5.09, 21.504], [-53.734, 7.463, 21.504], [-39.427, 5.09, 21.504], [-34.658, 7.463, 21.504], [-48.965, 5.09, 21.504], [-44.196, 7.463, 21.504], [-27.505, 6.277, 21.505], [-51.349, 3.904, 21.505], [-37.043, 6.277, 21.505], [-32.274, 3.904, 21.505], [-46.58, 6.277, 21.505], [-41.812, 3.904, 21.505], [-26.71, 7.463, 23.65], [-50.554, 5.09, 23.65], [-36.248, 7.463, 23.65], [-31.479, 5.09, 23.65], [-45.786, 7.463, 23.65], [-41.017, 5.09, 23.65], [-29.095, 6.277, 23.65], [-52.939, 3.904, 23.65], [-38.632, 6.277, 23.65], [-33.864, 3.904, 23.65], [-48.17, 6.277, 23.65], [-43.401, 3.904, 23.65], [-26.71, 5.09, 23.65], [-50.554, 7.463, 23.65], [-36.248, 5.09, 23.65], [-31.479, 7.463, 23.65], [-45.786, 5.09, 23.65], [-41.017, 7.463, 23.65], [-29.095, 3.904, 23.65], [-52.939, 6.277, 23.65], [-38.632, 3.904, 23.65], [-33.864, 6.277, 23.65], [-48.17, 3.904, 23.65], [-43.401, 6.277, 23.65]]}, "structure_relaxed_by_DFT": {"cell_angstrom": [[0.0, 4.746, 0.0], [-28.613, 0.0, 0.0], [0.0, 0.0, 29.15]], "elements": ["O", "O", "O", "O", "O", "O", "O", "O", "O", "O", "Sn", "Sn", "Sn", "Sn", "Sn", "Sn", "Sn", "Sn", "Sn", "Sn", "O", "O", "O", "O", "O", "O", "O", "O", "O", "O", "O", "O", "O", "O", "O", "O", "O", "O", "O", "O", "Sn", "Sn", "Sn", "Sn", "Sn", "Sn", "Sn", "Sn", "Sn", "Sn", "O", "O", "O", "O", "O", "O", "O", "O", "O", "O", "O", "O", "O", "O", "O", "O", "O", "O", "O", "O", "Sn", "Sn", "Sn", "Sn", "Sn", "Sn", "Sn", "Sn", "Sn", "Sn", "O", "O", "O", "O", "O", "O", "O", "O", "O", "O", "O", "O", "O", "O", "O", "O", "O", "O", "O", "O", "Sn", "Sn", "Sn", "Sn", "Sn", "Sn", "Sn", "Sn", "Sn", "Sn", "O", "O", "O", "O", "O", "O", "O", "O", "O", "O", "Cu", "Cu", "Cu", "Cu", "Cu", "Cu", "Cu", "Cu", "Cu", "Cu", "Cu", "Cu", "Cu", "Cu", "Cu", "Cu", "Cu", "Cu", "Au", "Au", "Au", "Au", "Au", "Au", "Cu", "Cu", "Cu", "Cu", "Cu", "Cu", "Cu", "Cu", "Cu", "Cu", "Cu", "Cu", "Cu", "Cu", "Cu", "Cu", "Cu", "Cu", "Au", "Au", "Au", "Au", "Au", "Au", "Cu", "Cu", "Cu", "Cu", "Cu", "Cu", "Cu", "Cu", "Cu", "Cu", "Cu", "Cu", "Cu", "Cu", "Cu", "Cu", "Cu", "Cu", "Au", "Au", "Au", "Au", "Au", "Au", "Cu", "Cu", "Cu", "Cu", "Cu", "Cu", "Cu", "Cu", "Cu", "Cu", "Cu", "Cu", "Cu", "Cu", "Cu", "Cu", "Cu", "Cu", "Au", "Au", "Au", "Au", "Au", "Au"], "positions_angstrom": [[-4.739, 3.252, 5.5], [-10.462, 3.252, 5.5], [-16.184, 3.252, 5.5], [-21.907, 3.252, 5.5], [-27.63, 3.252, 5.5], [-1.878, 3.865, 5.5], [-7.601, 3.865, 5.5], [-13.323, 3.865, 5.5], [-19.046, 3.865, 5.5], [-24.768, 3.865, 5.5], [-0.64, 2.555, 6.372], [-6.362, 2.555, 6.372], [-12.085, 2.555, 6.372], [-17.807, 2.555, 6.372], [-23.53, 2.555, 6.372], [-3.501, 4.562, 6.372], [-9.223, 4.562, 6.372], [-14.946, 4.562, 6.372], [-20.668, 4.562, 6.372], [-26.391, 4.562, 6.372], [-2.35, 1.464, 7.063], [-8.072, 1.464, 7.063], [-13.795, 1.464, 7.063], [-19.517, 1.464, 7.063], [-25.24, 1.464, 7.063], [-5.211, 0.908, 7.063], [-10.933, 0.908, 7.063], [-16.656, 0.908, 7.063], [-22.378, 0.908, 7.063], [-28.101, 0.908, 7.063], [-0.832, 3.292, 8.25], [-6.555, 3.292, 8.25], [-12.278, 3.292, 8.25], [-18.0, 3.292, 8.25], [-23.723, 3.292, 8.25], [-3.694, 3.826, 8.251], [-9.416, 3.826, 8.251], [-15.139, 3.826, 8.251], [-20.861, 3.826, 8.251], [-26.584, 3.826, 8.251], [-2.504, 2.327, 8.975], [-8.227, 2.327, 8.975], [-13.949, 2.327, 8.975], [-19.672, 2.327, 8.975], [-25.395, 2.327, 8.975], [-5.366, 0.045, 8.975], [-11.088, 0.045, 8.975], [-16.811, 0.045, 8.975], [-22.533, 0.045, 8.975], [-28.256, 0.045, 8.975], [-1.295, 0.922, 9.797], [-7.017, 0.922, 9.797], [-12.74, 0.922, 9.797], [-18.462, 0.922, 9.797], [-24.185, 0.922, 9.797], [-4.156, 1.451, 9.797], [-9.879, 1.451, 9.797], [-15.601, 1.451, 9.797], [-21.324, 1.451, 9.797], [-27.046, 1.451, 9.797], [-5.46, 3.848, 10.839], [-11.201, 3.847, 10.826], [-16.905, 3.866, 10.845], [-22.623, 3.863, 10.832], [-28.36, 3.857, 10.835], [-2.591, 3.246, 10.844], [-8.333, 3.278, 10.822], [-14.05, 3.268, 10.84], [-19.756, 3.272, 10.833], [-25.493, 3.271, 10.84], [-4.282, 2.356, 11.632], [-9.997, 2.391, 11.627], [-15.719, 2.39, 11.654], [-21.42, 2.399, 11.633], [-27.177, 2.403, 11.653], [-1.42, 4.743, 11.645], [-7.147, 4.722, 11.644], [-12.878, 4.734, 11.647], [-18.594, 4.75, 11.649], [-24.311, 4.749, 11.622], [-0.21, 1.459, 12.493], [-5.982, 1.465, 12.42], [-11.66, 1.451, 12.419], [-17.414, 1.496, 12.416], [-23.117, 1.505, 12.388], [-3.111, 0.853, 12.444], [-8.795, 0.939, 12.469], [-14.515, 0.934, 12.514], [-20.271, 0.913, 12.474], [-25.974, 0.937, 12.445], [-4.375, 3.168, 13.499], [-10.168, 3.344, 13.453], [-15.846, 3.286, 13.521], [-21.557, 3.304, 13.499], [-27.292, 3.351, 13.503], [-1.522, 3.841, 13.504], [-7.298, 3.807, 13.504], [-12.987, 3.846, 13.519], [-18.701, 3.891, 13.523], [-24.348, 3.97, 13.515], [-0.356, 2.406, 14.33], [-6.117, 2.306, 14.292], [-11.812, 2.361, 14.236], [-17.571, 2.378, 14.256], [-23.249, 2.381, 14.203], [-3.248, -0.071, 14.301], [-8.982, 0.018, 14.308], [-14.675, 0.023, 14.385], [-20.413, 0.032, 14.375], [-26.087, 0.086, 14.319], [-2.065, 1.424, 15.101], [-7.745, 1.413, 15.228], [-13.293, 1.429, 15.246], [-19.218, 1.54, 15.104], [-24.97, 1.746, 15.018], [-5.003, 0.697, 14.997], [-10.517, 1.09, 15.122], [-16.414, 0.925, 15.102], [-22.112, 0.961, 15.191], [-27.683, 1.078, 15.273], [-27.238, 6.831, 17.266], [-51.105, 4.515, 17.118], [-36.448, 7.565, 16.77], [-31.943, 4.72, 17.398], [-46.086, 7.405, 17.218], [-41.323, 5.03, 16.966], [-29.645, 5.758, 16.834], [-53.63, 3.277, 16.435], [-38.938, 6.176, 17.087], [-34.142, 4.021, 16.346], [-48.132, 6.166, 17.05], [-43.545, 3.878, 16.939], [-27.21, 4.468, 16.78], [-50.837, 6.948, 16.763], [-36.47, 5.181, 17.061], [-31.824, 7.379, 16.282], [-45.985, 4.941, 16.738], [-41.358, 7.428, 17.036], [-29.5, 3.406, 17.117], [-53.389, 5.657, 17.245], [-38.849, 3.795, 16.87], [-34.058, 6.435, 17.291], [-48.613, 3.787, 16.994], [-43.767, 6.262, 17.298], [-28.378, 5.164, 19.023], [-52.19, 7.531, 18.774], [-37.939, 5.028, 19.209], [-32.993, 7.711, 19.152], [-47.452, 5.065, 19.159], [-42.696, 7.453, 19.288], [-30.64, 3.975, 19.406], [-25.989, 6.218, 19.421], [-40.336, 3.888, 19.061], [-35.645, 6.247, 19.325], [-49.873, 3.834, 19.321], [-45.18, 6.328, 19.374], [-28.399, 7.532, 19.37], [-52.244, 5.148, 19.402], [-37.901, 7.415, 19.129], [-33.254, 5.306, 19.424], [-47.545, 7.456, 19.278], [-42.655, 5.073, 19.266], [-30.804, 6.342, 19.114], [-26.003, 3.829, 19.035], [-40.307, 6.26, 19.255], [-35.462, 3.872, 19.04], [-49.859, 6.203, 19.071], [-45.053, 3.962, 19.17], [-29.901, 7.454, 21.435], [-53.745, 5.081, 21.435], [-39.438, 7.454, 21.435], [-34.67, 5.081, 21.435], [-48.976, 7.454, 21.435], [-44.207, 5.081, 21.435], [-27.516, 3.895, 21.435], [-51.36, 6.268, 21.435], [-37.054, 3.895, 21.435], [-32.285, 6.268, 21.435], [-46.592, 3.895, 21.435], [-41.823, 6.268, 21.435], [-29.901, 5.081, 21.435], [-53.745, 7.454, 21.435], [-39.438, 5.081, 21.435], [-34.67, 7.454, 21.435], [-48.976, 5.081, 21.435], [-44.207, 7.454, 21.435], [-27.516, 6.268, 21.435], [-51.36, 3.895, 21.435], [-37.054, 6.268, 21.435], [-32.285, 3.895, 21.435], [-46.592, 6.268, 21.435], [-41.823, 3.895, 21.435], [-26.722, 7.454, 23.581], [-50.566, 5.081, 23.581], [-36.259, 7.454, 23.581], [-31.49, 5.081, 23.581], [-45.797, 7.454, 23.581], [-41.028, 5.081, 23.581], [-29.106, 6.268, 23.581], [-52.95, 3.895, 23.581], [-38.644, 6.268, 23.581], [-33.875, 3.895, 23.581], [-48.181, 6.268, 23.581], [-43.412, 3.895, 23.581], [-26.722, 5.081, 23.581], [-50.566, 7.454, 23.581], [-36.259, 5.081, 23.581], [-31.49, 7.454, 23.581], [-45.797, 5.081, 23.581], [-41.028, 7.454, 23.581], [-29.106, 3.895, 23.581], [-52.95, 6.268, 23.581], [-38.644, 3.895, 23.581], [-33.875, 6.268, 23.581], [-48.181, 3.895, 23.581], [-43.412, 6.268, 23.581]]}, "run_times": ["search of a film's placings with PET-MAD (216 atoms): 361 s on 16 vCPUs (AMD EPYC).", "r²SCAN+rVV10 relaxation of a slab, 5 runs (96 to 216 atoms): 113 to 4,515 s each on 16 vCPUs (AMD EPYC, Intel Xeon).", "r²SCAN+rVV10 levels of a slab (216 atoms): 254 s on 16 vCPUs (AMD EPYC)."]}